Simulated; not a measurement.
{"formula": "C32H30N2O8", "space_group": "P1", "property": "Bader charges", "method": {"name": "r²SCAN+rVV10, with Bader's analysis of the density", "program": "our DFT code", "known_error": "In our tests on over 100 crystals, our DFT code's and VASP's mean charges of an element differed by 0.01 e in the median, and by about 0.3 e at most, in perchlorates, where our DFT code's match a calculation with all the electrons."}, "notes": ["Sites are numbered by element in the order of the structure's list, and are given only where an element's atoms differ by 0.05 e or more.", "A Bader charge is not an oxidation state: in a salt it's usually smaller, and in an alloy it also counts how the atoms share the space.", "Our own script averages the atoms' charges, and gives any maximum of the density on a bond between two like atoms of a non-metal or metalloid to those atoms.", "The remaining notes are on the crystal's structure and ground state.", "In a crystal of molecules, the gap in r²SCAN+rVV10 was typically 35 to 45% narrower than by G₀W₀ in our tests."], "structure": {"cell": {"a": 7.213, "b": 8.083, "c": 13, "alpha": 99.04, "beta": 100.08, "gamma": 110.02}, "sites": [["C", "1a", 0, 0, 0], ["C", "1a", -0.0042, 0.2483, 0.3503], ["C", "1a", 0.0058, 0.9895, 0.4124], ["C", "1a", 0.0628, 0.24, 0.7886], ["C", "1a", 0.0703, 0.3563, 0.4537], ["C", "1a", 0.0795, 0.0956, 0.5174], ["C", "1a", 0.1148, 0.28, 0.5393], ["C", "1a", 0.1522, 0.6042, 0.969], ["C", "1a", 0.2019, 0.403, 0.6529], ["C", "1a", 0.2106, 0.5504, 0.0617], ["C", "1a", 0.2302, 0.3029, 0.7388], ["C", "1a", 0.2933, 0.6735, 0.9109], ["C", "1a", 0.3874, 0.7198, 0.6348], ["C", "1a", 0.4012, 0.5553, 0.66], ["C", "1a", 0.4105, 0.2818, 0.7668], ["C", "1a", 0.4108, 0.5646, 0.0968], ["C", "1a", 0.4384, 0.0491, 0.2067], ["C", "1a", 0.4487, 0.9454, 0.28], ["C", "1a", 0.4625, 0.1687, 0.8386], ["C", "1a", 0.4713, 0.2321, 0.2429], ["C", "1a", 0.4723, 0.5065, 0.1968], ["C", "1a", 0.4929, 0.6872, 0.9453], ["C", "1a", 0.495, 0.0195, 0.3905], ["C", "1a", 0.5067, 0.9008, 0.4638], ["C", "1a", 0.5164, 0.3094, 0.3531], ["C", "1a", 0.5287, 0.2023, 0.4256], ["C", "1a", 0.5515, 0.633, 0.0379], ["C", "1a", 0.5566, 0.9834, 0.5835], ["C", "1a", 0.5778, 0.5278, 0.6877], ["C", "1a", 0.7867, 0.6425, 0.6822], ["C", "1a", 0.9291, 0.0905, 0.9175], ["C", "1a", 0.9637, 0.0652, 0.3271], ["H", "1a", 0.0304, 0.8848, 0.9621], ["H", "1a", -0.0046, 0.59, 0.9416], ["H", "1a", 0.0936, 0.4982, 0.467], ["H", "1a", 0.1106, 0.0323, 0.5826], ["H", "1a", 0.0927, 0.464, 0.6672], ["H", "1a", 0.1389, 0.0961, 0.0572], ["H", "1a", 0.1007, 0.4978, 0.1075], ["H", "1a", 0.2475, 0.7145, 0.8381], ["H", "1a", 0.3428, 0.0344, 0.8193], ["H", "1a", 0.4058, 0.9927, 0.1212], ["H", "1a", 0.3729, 0.5142, 0.2504], ["H", "1a", 0.4208, 0.8038, 0.2534], ["H", "1a", 0.4412, 0.0349, 0.6012], ["H", "1a", 0.4788, 0.2303, 0.9226], ["H", "1a", 0.5413, 0.4502, 0.3824], ["H", "1a", 0.5644, 0.2641, 0.5106], ["H", "1a", 0.6021, 0.7387, 0.8991], ["H", "1a", 0.6052, 0.1573, 0.8302], ["H", "1a", 0.6297, 0.5906, 0.2408], ["H", "1a", 0.7, 0.3546, 0.7452], ["H", "1a", 0.7073, 0.6436, 0.0652], ["H", "1a", 0.705, 0.0946, 0.6094], ["H", "1a", 0.7845, 0.6824, 0.606], ["H", "1a", 0.7905, -0.0004, 0.8571], ["H", "1a", 0.8523, 0.7676, 0.7453], ["H", "1a", 0.8871, 0.5686, 0.6922], ["H", "1a", 0.8844, 0.9536, 0.0441], ["H", "1a", 0.9026, 0.2085, 0.9545], ["H", "1a", 0.9065, 0.9865, 0.2449], ["H", "1a", 0.9831, 0.8473, 0.3977], ["O", "1a", 0.0906, 0.1493, 0.8634], ["O", "1a", 0.2277, 0.7429, 0.6117], ["O", "1a", 0.4554, 0.3221, 0.165], ["O", "1a", 0.4791, 0.7415, 0.4326], ["O", "1a", 0.5697, 0.8528, 0.6425], ["O", "1a", 0.8946, 0.2383, 0.1699], ["O", "1a", 0.9059, 0.2696, 0.7655], ["O", "1a", 0.9682, 0.491, 0.2838], ["N", "1a", 0.5693, 0.3779, 0.7275], ["N", "1a", 0.9494, 0.3317, 0.2621]], "relaxed_in": "r²SCAN+rVV10", "starting_structure": "a measured one from the Crystallography Open Database"}, "values": {"mean_charges_e": {"C": 0.21, "H": 0.08, "O": -1.02, "N": -0.49}, "charges_of_unlike_sites_e": {"C1": -0.01, "C2": 0.21, "C3": 0.0, "C4": 1.57, "C5": 0.0, "C6": -0.05, "C7": -0.02, "C8": -0.04, "C9": 0.08, "C10": -0.04, "C11": 0.04, "C12": -0.04, "C13": 1.56, "C14": 0.03, "C15": 0.42, "C16": 0.0, "C17": -0.01, "C18": -0.02, "C19": -0.01, "C20": 0.53, "C21": 0.46, "C22": -0.03, "C23": -0.02, "C24": 1.01, "C25": -0.02, "C26": -0.03, "C27": -0.05, "C28": 0.43, "C29": 0.42, "C30": 0.0, "C31": 0.44, "C32": 0.01, "H1": 0.0, "H2": 0.04, "H3": 0.14, "H4": 0.07, "H5": 0.06, "H6": 0.05, "H7": 0.08, "H8": 0.05, "H9": 0.06, "H10": 0.08, "H11": 0.06, "H12": 0.08, "H13": 0.08, "H14": 0.07, "H15": 0.09, "H16": 0.05, "H17": 0.04, "H18": 0.05, "H19": 0.05, "H20": 0.5, "H21": 0.05, "H22": 0.1, "H23": 0.08, "H24": 0.03, "H25": 0.05, "H26": 0.03, "H27": 0.03, "H28": 0.06, "H29": 0.1, "H30": 0.08, "O1": -1.15, "O2": -1.24, "O3": -1.14, "O4": -1.19, "O5": -1.15, "O6": -0.5, "O7": -1.27, "O8": -0.49, "N1": -1.35, "N2": 0.36}, "mean_basin_volumes_Å3": {"C": 9.6, "H": 6.4, "O": 16.1, "N": 10.2}}, "ground_state": {"method": "r²SCAN+rVV10", "program": "our DFT code", "energy_above_hull_meV_per_atom": 245, "magnetic_order": "none"}, "notes_on_the_results": {"notes": ["The basins leave out 5% of the cell, where the density is under 0.001 electrons per bohr³.", "The remaining notes are on the crystal's structure and ground state.", "Its volume ends 6% smaller than in the measured structure from which it began. The calculation leaves out thermal and zero-point expansion."]}, "run_times": {"this_property": ["Our DFT code, r²SCAN+rVV10 single point with Bader charges (72 atoms, 75 k-points): 53 s on 16 vCPUs (AMD EPYC)."]}}